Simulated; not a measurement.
{"formula": "Y2O2(CN2)", "space_group": "P6_3/mmc", "property": "lattice thermal conductivity", "of": {"temperature_K": 600}, "method": {"name": "the phonons' Boltzmann equation with three-phonon, four-phonon and isotope scattering, and wave-like tunnelling between branches, on forces from r²SCAN", "program": "The DFT code, phono3py 4.13 and FourPhonon 1.3, with our own scripts for the force constants", "known_error": "In our tests near 300 K, some in PBEsol, crystals that were too anharmonic for this method or had imaginary modes came out at 0.3 to 4 times the measured value."}, "notes": ["The crystal is taken as perfectly ordered, and any mixing of its elements on one kind of site, as in a solid solution, would usually lower the conductivity, and greatly if their masses differ widely.", "Wavevectors q are in the reciprocal axes of the conventional cell.", "The remaining notes are on the crystal's structure and ground state.", "The gap in r²SCAN is typically 20 to 30% too narrow, by our tests."], "caution": "Some of these results are doubtful; see the notes after them.", "structure": {"cell": {"a": 3.707, "c": 16.368}, "sites": [["Y", "4f", "1/3", "2/3", 0.0887], ["C", "2b", 0, 0, 0.25], ["O", "4f", "1/3", "2/3", 0.5516], ["N", "4e", 0, 0, 0.175]], "relaxed_in": "r²SCAN", "starting_structure": "a calculated one from the Materials Project"}, "values": {"conductivity_W_per_m_K": null}, "ground_state": {"method": "r²SCAN", "program": "dft", "energy_above_hull_meV_per_atom": 0, "magnetic_order": "none"}, "notes_on_the_results": {"notes": ["The conductivity isn't settled, since at 600 K the calculated widths of its phonons are on average 9.5% of their frequencies, and we trust this perturbation theory only up to 8%. Without four-phonon scattering, whose calculated rates are unsure once they are so high, the mean width would be 5.7%. The fitted force constants give no imaginary phonon.", "The solution itself came to 4.07 W/(m K), as a mean over directions. That and the figures below may be far off, and count as no values. In our tests, crystals that were too anharmonic mostly came out at 0.4 to 0.9 times their measured conductivities, but CuI at 4 times. The force constants were fitted to the forces in 56 randomly displaced supercells, with Born charges found by perturbation theory with r²SCAN.", "By direction, the solution came to 4.59 W/(m K) in the plane of a and b, and 3.04 along c.", "The heat capacity is 2.61 MJ/(m³ K). In displacements as large as classical thermal motion's, the cubic forces are 21% of the harmonic ones. The strongest bonds set that figure, which says little of a loosely held atom. Over all the modes, most of which carry little heat, the phonons' widths are on average 9.5% of their frequencies, and would be 5.7% without four-phonon scattering. Four-phonon collisions make 25% of the scattering of those that carry the heat.", "Half of the heat is carried by phonons below 100 cm⁻¹, and nine tenths below 201, in a spectrum that reaches 2220 and whose widest gap runs from 1328 to 2041. Half is carried by free paths of over 8.1 nm, in modes that hold 2.7% of the heat capacity. Half is carried by phonons that are faster than 3.4 km/s, and half by those that live longer than 2.3 ps. These medians follow whichever modes still carry the heat, so more scattering can raise them.", "By frequency, in steps of 50 cm⁻¹ from zero, the shares of the heat are 11, 39, 27, 13, 3, 2 and 1%, with 5% above 350. By branch, counted from the lowest at each wavevector, the first 6 carry 16, 12, 12, 14, 17 and 6%, and the other 36 together 23%.", "These are the 8 modes with the largest shares of the heat on this mesh of 507 wavevectors, each with its number of equivalent wavevectors, its frequency, speed and lifetime, and their joint share: branch 5 at q = (1/13, 0, 0), ×6, 53 cm⁻¹, 6.6 km/s, 7.7 ps, 4.6%; branch 1 at q = (1/13, 0, 1/3), ×12, 30 cm⁻¹, 3.2 km/s, 12 ps, 2.7%; branch 5 at q = (1/13, 0, 1/3), ×12, 63 cm⁻¹, 5.5 km/s, 2.9 ps, 2.1%; branch 5 at q = (0, 0, 1/3), ×2, 52 cm⁻¹, 7.6 km/s, 8.1 ps, 2.0%; branch 1 at q = (1/13, 0, 0), ×6, 16 cm⁻¹, 2.7 km/s, 18 ps, 1.8%; branch 3 at q = (1/13, 0, 1/3), ×12, 42 cm⁻¹, 4.0 km/s, 4.9 ps, 1.8%; branch 2 at q = (1/13, 0, 0), ×6, 28 cm⁻¹, 3.4 km/s, 12 ps, 1.8%; branch 4 at q = (2/13, 1/13, 1/3), ×24, 91 cm⁻¹, 3.6 km/s, 4.0 ps, 1.7%. The modes nearest Γ also stand for the longer waves that the mesh misses, so their shares, and those of the lowest frequencies, depend on the mesh. The four-phonon rates are sampled at random, so the lifetime and share of a mode that is scattered mostly that way can be far off.", "It would be 47% higher without four-phonon scattering, the same with one isotope of each element, and 1% lower by relaxation times, which treat every collision as resisting the flow. Tunnelling between modes gives 15% of it, or 0.60 W/(m K), which is left out of the shares of the heat above. Our own correction for the longest sound waves, which phono3py's mesh samples poorly, gives 7% of the conductivity. In grains of 100 nm, whose walls scatter every phonon, it is 3.64 W/(m K), or 89% as much. Of the heat in those grains, tunnelling aside, half is carried below 109 cm⁻¹ and nine tenths below 212, and the lowest three branches carry 39%. With the bulk crystal's tunnelling, the conductivity within such a grain is 4.08 W/(m K) along a, 4.08 along b and 2.76 along c. Tunnelling isn't calculated again for the mean values without four-phonon scattering, with one isotope of each element and in grains, but is held at 0.60 W/(m K).", "By the fitted force constants, the lowest optical mode at Γ is 22 cm⁻¹, moving the atoms mostly perpendicular to c, with 74% of its kinetic energy on Y, 13% on O and 12% on N; and the lowest mode of the waves that double the cell, at A, is 16 cm⁻¹, moving the atoms mostly perpendicular to c, with 73% of its kinetic energy on Y, 13% on O and 12% on N. Under 40 cm⁻¹ the fit can be off by tens of cm⁻¹, and can hide a weak instability.", "At 600 K its phonons are strongly damped. Heat then also shifts their frequencies, which is left out, and can change the value by a third or more.", "A separate calculation of its harmonic spectrum, by frozen waves, found no imaginary mode at its own wavevectors."]}, "run_times": {"this_property": ["Drawing of randomly displaced supercells: 1 s on 4 vCPUs (Intel Xeon).", "r²SCAN single point, 30 runs (70 atoms): from 6 s to 15 s (both of those: 4 k-points) on 16 vCPUs (AMD EPYC), summing to 4.9 min.", "r²SCAN single point, 30 runs: from 11 s (42 atoms, 4 k-points) to 27 s (42 atoms, 10 k-points) on 4 vCPUs (AMD EPYC), summing to 9.4 min.", "r²SCAN DFPT permittivity and Born charges with their ground state (14 atoms, 72 k-points, further k-points of its own for the field's response): 12 s on 16 vCPUs (AMD EPYC).", "phono3py and FourPhonon, phonon Boltzmann transport with three-phonon scattering and randomly sampled four-phonon processes, after a fit of force constants to given forces (14 atoms, 507 three-phonon q-points): 2.1 min on 16 vCPUs (Intel Xeon).", "Together these used 2.5 vCPU-hours."]}}